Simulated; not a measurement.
{"formula": "Mg2AgGa9", "space_group": "P4/mmm", "property": "relaxed structure and formation energy", "method": {"name": "r²SCAN", "program": "dft", "known_error": "On alloys and other crystals with few anions or none in our tests, it missed measured formation enthalpies by 0.05 eV per atom and volumes by 1.5% on average. Its competing phases and elements may have used any of our builds. Put on one zero, their energies agreed within 0.13 meV per atom in nine of ten, but about one magnetic run in fifty ended in another state."}, "notes": ["A learned potential took the relaxation's first steps, and DFT finished it. No distortion of lower symmetry was looked for, except any that an order of spins or orbitals brings, so the crystal may be unstable against one.", "The hull is built from a list of measured and predicted phases of these elements, in the same method. Most of those were relaxed by a learned potential and then loosely by DFT, which in a few left the potential's cell as it was.", "In our tests the cohesive energies of 22 transition metals missed by 0.4 eV per atom on average, and a compound carries its elements' errors in proportion.", "The states at the Fermi level are averaged over about 0.1 eV.", "A label such as Ga1 counts that element's sites, in the structure's order.", "The formation energy is relative to hcp Mg, fcc Ag and α-Ga.", "Our list of phases has no other structure of this formula, so none was compared."], "structure": {"cell": {"a": 4.118, "c": 12.554}, "sites": [["Mg", "2g", 0, 0, 0.3329], ["Ag", "1a", 0, 0, 0], ["Ga", "1c", 0.5, 0.5, 0], ["Ga", "2e", 0, 0.5, 0.5], ["Ga", "2h", 0.5, 0.5, 0.3343], ["Ga", "4i", 0, 0.5, 0.1634]], "relaxed_in": "r²SCAN", "before_relaxation": {"source": "a calculated one from the Alexandria database", "space_group": "P4/mmm", "cell": {"a": 4.25, "c": 12.369}, "sites": [["Mg", "2g", 0, 0, 0.3325], ["Ag", "1a", 0, 0, 0], ["Ga", "1c", 0.5, 0.5, 0], ["Ga", "2e", 0, 0.5, 0.5], ["Ga", "2h", 0.5, 0.5, 0.3346], ["Ga", "4i", 0, 0.5, 0.1633]]}}, "values": {"formation_energy_eV_per_atom": 0.018, "energy_above_hull_meV_per_atom": 99, "cohesive_energy_eV_per_atom": 2.64, "band_gap_eV": 0.0, "states_at_fermi_level_per_eV_per_atom": 0.29, "unenhanced_sommerfeld_coefficient_mJ_per_K2_per_mol_of_atoms": 0.69, "density_g_per_cm3": 6.12, "volume_Å3_per_atom": 17.74, "magnetic_order": "none", "dimensions_of_bonding": 3, "is_polar": false, "nearest_neighbours_Å": {"Ag–Ga": 2.91, "Ga–Ga": 2.91, "Mg–Ga": 2.91}, "neighbours": {"Mg": "12 Ga (4 at 2.91, 4 at 2.94 and 4 at 2.96 Å) [cuboctahedron]", "Ag": "12 Ga at 2.91 Å [cuboctahedron]", "Ga1": "8 Ga at 2.91 Å and 4 Ag at 2.91 Å [cuboctahedron]", "Ga2": "8 Ga (4 at 2.91 and 4 at 2.93 Å) and 4 Mg at 2.94 Å [cuboctahedron]", "Ga3": "4 Mg at 2.91 Å and 8 Ga (4 at 2.93 and 4 at 2.97 Å) [cuboctahedron]", "Ga4": "2 Ag at 2.91 Å, 8 Ga (6 at 2.91 and 2 at 2.97 Å) and 2 Mg at 2.96 Å [cuboctahedron]"}, "lowest_mixture_of_other_formulas": [{"formula": "Mg2Ga5", "space_group": "I4/mmm", "share_of_atoms": 0.583, "formation_energy_eV_per_atom": -0.137, "structure_is_from": "the Materials Project"}, {"formula": "Ga", "share_of_atoms": 0.306}, {"formula": "Ag3Ga", "space_group": "R3", "share_of_atoms": 0.111, "formation_energy_eV_per_atom": -0.014, "structure_is_by_analogy": true}], "energy_above_that_mixture_meV_per_atom": 99}, "notes_on_the_results": {"notes": ["The relaxed crystal is itself among the listed phases, one from Alexandria.", "No moments survive from a start with parallel spins."]}, "run_times": {"relaxation_and_ground_state": ["The learned potential PET-MAD, first guess at the structure, which DFT may not use (12 atoms): 11 s on 4 vCPUs (AMD EPYC).", "r²SCAN single point, 4 runs (12 atoms): from 9 s (50 k-points, spin-polarised) to 16 s (432 k-points) on 4 vCPUs (AMD EPYC), summing to 51 s.", "r²SCAN relaxation, 2 runs (12 atoms): 11 s (432 k-points, 4 steps) and 13 s (243 k-points, 8 steps) on 16 vCPUs (AMD EPYC).", "r²SCAN single point with band energies (12 atoms, 196 k-points, bands at 121 k-points): 13 s on 16 vCPUs (AMD EPYC).", "Together these used 14 vCPU-minutes."]}}